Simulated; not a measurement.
{"formula": "Pt3Rh2Se10", "space_group": "P-3m1", "property": "orbital make-up of the electronic states", "method": {"name": "r²SCAN+rVV10, with Löwdin's projections of the states", "program": "our DFT code", "known_error": "In our tests on 61 crystals, our DFT code and VASP agreed within 0.05 eV on a centre and 1 point on a share nine times in ten, but another choice of orbitals often changes a share by 10 to 60% of itself, and typically moves a centre by 0.1 eV, or by 0.3 for an early metal's d and 0.7 for a metal's p."}, "notes": ["Our DFT code projects the states on free atoms' orbitals, made orthogonal by Löwdin's method, and our own script averages over energy, so counts and shares are approximate.", "A shell's centre is the mean energy of the middle 80% of its filled states, over all its element's atoms, and its marks are the means around their 10% and 90% points. Its count includes its share of the bonds, so a formally empty shell has one too.", "Energies are from the Fermi level, and states are counted down to −12 eV, or −17 for Se 4p. A shell may have gaps between its marks, so its centre is a mean and needn't be a level. Weight in a distant band can pull a mark far out, and the centre too.", "Densities of states are of both spins, and are converged to about 5%, except beside narrow peaks and in dips. Those at the Fermi level are averaged over about 0.1 eV, so beside a steep edge they take in its tail.", "The rest of the states lies in shells that aren't named, such as most elements' outer s, or in no orbital, as between the atoms. Most metals' empty p shells aren't projected on, so their neighbours' counts and shares take in part of that weight.", "These states are calculated without spin–orbit coupling, which would split Pt 5d and Se 4p."], "structure": {"cell": {"a": 3.709, "c": 25.496}, "sites": [["Pt", "1a", 0, 0, 0], ["Pt", "2c", 0, 0, 0.2068], ["Rh", "2c", 0, 0, 0.4021], ["Se", "2d", "1/3", "2/3", 0.0513], ["Se", "2d", "1/3", "2/3", 0.2583], ["Se", "2d", "1/3", "2/3", 0.4524], ["Se", "2d", "1/3", "2/3", 0.6465], ["Se", "2d", "1/3", "2/3", 0.8444]], "relaxed_in": "r²SCAN+rVV10", "starting_structure": "a calculated one from the Materials Project"}, "values": {"filled_shells": {"Pt 5d": {"electrons_per_atom": 8.4, "centre_eV": -4.29, "lower_mark_eV": -6.2, "upper_mark_eV": -2.1}, "Rh 4d": {"electrons_per_atom": 7.9, "centre_eV": -2.46, "lower_mark_eV": -4.8, "upper_mark_eV": -0.7}, "Se 4p": {"electrons_per_atom": 4.2, "centre_eV": -3.58, "lower_mark_eV": -6.3, "upper_mark_eV": -0.9}}, "states_at_the_fermi_level_per_eV_per_atom": 0.3, "mean_states_per_eV_per_atom_in_ranges_from_the_fermi_level": {"−1.5 to 0 eV": 0.7, "−0.3 to 0 eV": 0.46, "0 to 0.3 eV": 0.2, "0 to 1.5 eV": 0.35}, "shares_at_the_fermi_level_percent": {"Se 4p": 69, "Rh 4d": 23, "Pt 5d": 4, "the rest": 4}, "states_at_the_fermi_level_per_eV_per_atom_of_its_element": {"Pt 5d": 0.065, "Rh 4d": 0.51, "Se 4p": 0.31}}, "ground_state": {"method": "r²SCAN+rVV10", "program": "our DFT code", "energy_above_hull_meV_per_atom": 27, "magnetic_order": "none"}, "notes_on_the_results": {"notes": ["Within 1.5 eV of the Fermi level the density of states, per eV and atom and averaged over about 0.1 eV, is highest (1.31) at −1.45 eV. Within 1.5 eV of the Fermi level it is lowest (0.16) at +0.45 eV."]}, "run_times": {"this_property": ["Our DFT code, r²SCAN+rVV10 single point with density of states (15 atoms, 363 k-points, 1,200-point k-mesh for the density of states): 37 s on 16 vCPUs (Intel Xeon)."]}}